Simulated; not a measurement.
{"formula": "SrTiSn3", "space_group": "P6_3/mmc", "property": "relaxed structure and formation energy", "method": {"name": "r²SCAN", "program": "our DFT code", "known_error": "On alloys and other crystals with few anions or none in our tests, it missed measured formation enthalpies by 0.05 eV per atom and volumes by 1.5% on average. Its competing phases and elements may have used any of our builds. Put on one zero, their energies agreed within 0.13 meV per atom in nine of ten, but about one magnetic run in fifty ended in another state."}, "notes": ["A learned potential took the relaxation's first steps, and DFT finished it. No distortion of lower symmetry was looked for, except any that an order of spins or orbitals brings, so the crystal may be unstable against one.", "The values with spin–orbit coupling rest on a further run, with no atom moved and the spins started along c. All the others leave it out.", "The hull is built from a list of measured and predicted phases of these elements, in the same method. Most of those were relaxed by a learned potential and then loosely by DFT, which in a few left the potential's cell as it was.", "In our tests the cohesive energies of 22 transition metals missed by 0.4 eV per atom on average, and a compound carries its elements' errors in proportion.", "The states at the Fermi level are averaged over about 0.1 eV.", "Our list of phases has no other structure of this formula, so none was compared.", "r²SCAN puts grey tin, the reference for Sn, about 0.1 eV per atom too far below white tin, the metal (against the real difference in Mehl et al., arXiv:2010.07168). So a metal's formation energy can be about 0.1 eV too high for each Sn atom, as our fit to measured intermetallics also finds, with a wide scatter. That changes its energy above the hull only where elemental Sn is a competing phase."], "caution": "Some of these results are doubtful; see the notes after them.", "values": {"formation_energy_eV_per_atom": -0.448, "energy_above_hull_meV_per_atom": 61, "cohesive_energy_eV_per_atom": 3.7, "band_gap_eV": 0.0, "states_at_fermi_level_per_eV_per_atom": 0.5, "unenhanced_sommerfeld_coefficient_mJ_per_K2_per_mol_of_atoms": 1.18, "density_g_per_cm3": 6.15, "volume_Å3_per_atom": 26.55, "magnetic_order": "antiferromagnetic", "kind_of_order_is_decided_in_this_method": false, "net_moment_μB_per_formula_unit": 0.0, "formation_energy_with_spin_orbit_eV_per_atom": -0.45, "band_gap_with_spin_orbit_eV": 0.0, "states_at_fermi_level_with_spin_orbit_per_eV_per_atom": 0.5, "dimensions_of_bonding": 3, "is_polar": false, "nearest_neighbours_Å": {"Ti–Sn": 2.8, "Sr–Sn": 3.49}, "neighbours": {"Sr": "12 Sn (6 at 3.49 and 6 at 3.60 Å) [distorted anticuboctahedron]", "Ti": "6 Sn at 2.80 Å and 2 Ti at 3.18 Å", "Sn": "2 Ti at 2.80 Å, 2 Sn at 2.95 Å and 4 Sr (2 at 3.49 and 2 at 3.60 Å)"}, "lowest_mixture_of_other_formulas": [{"formula": "SrSn2", "space_group": "P6_3mc", "share_of_atoms": 0.6, "formation_energy_eV_per_atom": -0.604, "structure_is_by_analogy": true}, {"formula": "Ti6Sn5", "space_group": "P6_3/mmc", "share_of_atoms": 0.275, "formation_energy_eV_per_atom": -0.397, "structure_is_from": "the Materials Project"}, {"formula": "Ti2Sn3", "space_group": "Cmce", "share_of_atoms": 0.125, "formation_energy_eV_per_atom": -0.303, "structure_is_from": "the Materials Project"}], "energy_above_that_mixture_meV_per_atom": 61}, "structure": {"cell": {"a": 6.947, "c": 6.352}, "sites": [["Sr", "2c", "1/3", "2/3", 0.25], ["Ti", "2a", 0, 0, 0], ["Sn", "6h", 0.808, 0.616, 0.25]], "relaxed_in": "r²SCAN", "before_relaxation": {"source": "a calculated one from the Alexandria database", "space_group": "P6_3/mmc", "cell": {"a": 7.001, "c": 6.31}, "sites": [["Sr", "2c", "1/3", "2/3", 0.25], ["Ti", "2a", 0, 0, 0], ["Sn", "6h", 0.8089, 0.6178, 0.25]]}}, "repeats": [{"of": "relaxation and ground state", "report": ["VASP relaxed SrTiSn₃ again in r²SCAN, from our DFT code's structure and magnetic order, with VASP's own PAW files and energies of the elements. Our DFT code's values are in brackets.", "It has space group P6_3/mmc, with a = 6.950 Å (6.947 Å), c = 6.354 Å (6.352 Å).", "Formation energy: −0.448 eV per atom (−0.448).", "Volume: 26.58 Å³ per atom (26.55).", "Gap: 0.00 eV (0.00).", "Largest site moment: 0.13 μB (0.12).", "The repeat started only from the ground state's magnetic order, so it doesn't test which order is lowest."], "run_times": {"this_calculation": ["The learned potential PET-OMat, finite-difference Hessian to precondition DFT's relaxation (20 atoms): 11 s on 4 vCPUs (AMD EPYC)."]}}], "notes_on_the_results": {"notes": ["The formation energy is relative to fcc Sr (ferromagnetic in r²SCAN, unlike the real metal; the moments lower that metal by about 8 meV per Sr atom), ω-Ti (lower in r²SCAN than its usual form) and grey Sn.", "The magnetic order is undecided, since the lowest states are too close to rank with confidence. Only some starts reach its moments, and DFT often gives such a metal moments that the real one lacks, so this one's may not be real."]}, "run_times": {"relaxation_and_ground_state": ["The learned potential PET-MAD, first guess at the structure, which DFT may not use (10 atoms): 10 s on 4 vCPUs (AMD EPYC).", "Our DFT code, r²SCAN single point, 8 runs (10 atoms): from 8 s (150 k-points, light settings) to 31 s (150 k-points, spin-polarised, light settings) on 4 vCPUs (Intel Xeon), summing to 2.0 min.", "Our DFT code, r²SCAN single point, 5 runs (20 atoms, spin-polarised): from 11 s (75 k-points, light settings) to 68 s (192 k-points) on 16 vCPUs (AMD EPYC), summing to 2.2 min.", "Our DFT code, r²SCAN relaxation (10 atoms, 162 k-points, 6 steps): 26 s on 4 vCPUs (Intel Xeon).", "Our DFT code, r²SCAN relaxation, 3 runs (4 steps): from 9 s (10 atoms, 392 k-points) to 2.0 min (20 atoms, 192 k-points, spin-polarised) on 16 vCPUs (AMD EPYC), summing to 2.4 min.", "Our DFT code, r²SCAN single point with band energies (20 atoms, 192 k-points, bands at 107 k-points, spin-polarised): 99 s on 16 vCPUs (AMD EPYC).", "Our DFT code, r²SCAN single point with density of states (20 atoms, 54 k-points, 432-point k-mesh for the density of states, spin-polarised): 43 s on 16 vCPUs (AMD EPYC).", "Our DFT code, r²SCAN+SOC single point with density of states (20 atoms, 54 k-points, 432-point k-mesh for the density of states): 3.0 min on 16 vCPUs (AMD EPYC).", "Together these used 2.8 vCPU-hours."]}}